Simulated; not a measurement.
{"formula": "MgV2Se4", "space_group": "C2/m", "property": "effective masses", "method": {"name": "r²SCAN without spin–orbit coupling or phonons, as the bare bands' conductivity masses, averaged over each edge's carriers at 300 K", "program": "The DFT code and BoltzTraP2 26.3.1", "known_error": "We have no test on magnets, whose masses depend strongly on the functional."}, "notes": ["A carrier's mass is the harmonic mean over directions.", "The distance to the next band is the least at one k-point, among the states within 0.1 eV of the edge.", "A density-of-states mass is that of one band with both spins which would hold as many carriers.", "The moments are held in their order, which a real crystal may have lost at 300 K. Another order, even of nearly the same energy, can halve or double a heavy mass.", "Coordinates of k are in the reciprocal axes of the conventional cell.", "The remaining notes are on the crystal's structure and ground state.", "r²SCAN can choose the wrong magnetic order, or give one to a crystal that really has none."], "caution": "Some of these results are doubtful; see the notes after them.", "structure": {"cell": {"a": 13.699, "b": 3.697, "c": 6.237, "beta": 114.32}, "sites": [["Mg", "2a", 0, 0, 0], ["V", "4i", 0.2555, 0, 0.2953], ["Se", "4i", 0.1223, 0, 0.4679], ["Se", "4i", 0.3565, 0, 0.0115]], "relaxed_in": "r²SCAN", "starting_structure": "a calculated one from the Alexandria database"}, "values": {"electron_mass_mₑ": 2.4, "electron_masses_by_direction_mₑ": {"at 10° from the normal to the bc plane": 1.6, "at 10° from c": 3.3, "along b": 3.3}, "electron_density_of_states_mass_mₑ": 6.4, "effective_density_of_conduction_states_at_300_K_per_cm3": 4.1e+20, "conduction_bottom_at": "near k = (0.44, 0.22, −0.33)", "distance_to_the_next_conduction_band_of_its_spin_eV": 0.06, "distance_to_the_conduction_bottom_of_the_other_spin_eV": 0.62, "hole_mass_mₑ": 1.9, "hole_masses_by_direction_mₑ": {"along b": 1.4, "at 8° from the normal to the bc plane": 1.9, "at 8° from c": 2.8}, "hole_density_of_states_mass_mₑ": 2.0, "effective_density_of_valence_states_at_300_K_per_cm3": 7.2e+19, "valence_top_at": "near k = (1, 0.19, 0)", "distance_to_the_next_valence_band_of_its_spin_eV": 0.31, "distance_to_the_valence_top_of_the_other_spin_eV": 0.4}, "ground_state": {"method": "r²SCAN", "program": "dft", "energy_above_hull_meV_per_atom": 11, "magnetic_order": "ferromagnetic"}, "notes_on_the_results": {"notes": ["HSE06 puts the conduction bottom at zone-boundary point k = (0, 0, 0.5), so the electrons' masses may differ from these.", "HSE06 puts the valence top at Γ, so the holes' masses may differ from these.", "The gap of these bands, 0.43 eV, is well under HSE06's, 1.38, but HSE06 can overstate the gaps of such compounds, so either may be the nearer.", "The real crystal may be a metal, without these band edges.", "The remaining notes are on the crystal's structure and ground state.", "Without a U, the gap in r²SCAN of a compound with moments on an open d shell can be several times too narrow."]}, "run_times": {"this_property": ["r²SCAN single point with band energies, 5 runs (7 atoms, 288 k-points, spin-polarised): from 15 s (bands at 112 k-points) to 20 s (bands at 320 k-points) on 16 vCPUs (AMD EPYC), summing to 87 s.", "r²SCAN single point with band energies (7 atoms, 288 k-points, bands at 2 k-points, spin-polarised): 21 s on 4 vCPUs (AMD EPYC).", "BoltzTraP2, band interpolation and Boltzmann transport (7 atoms, 7 bands, 629 irreducible k-points): 14 s on 4 vCPUs (AMD EPYC).", "Together these used 26 vCPU-minutes."]}}